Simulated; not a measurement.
{"formula": "C2H8NBr", "space_group": "P2_1/m", "property": "electric field gradients and quadrupole couplings", "method": {"name": "r²SCAN+rVV10", "program": "dft", "known_error": "In our tests on 74 crystals, 83 quadrupole couplings of various elements lay typically 10% from the measured ones, and within 25% four times in five, though small ones can be far off."}, "notes": ["The gradients are for atoms at rest. Vzz is the tensor's principal value of largest size. A coupling is the size of eQVzz/h, for the isotope's tabulated quadrupole moment Q (Stone, IAEA, INDC(NDS)-0833, 2021). A site's number counts its element's sites in the structure's order.", "Our tests had no ²H, and no ¹⁴N in a molecule. Where water or a CH₃, NH₃ or NH₄ group turns, a measured coupling is an average, and can be far smaller.", "The remaining notes are on the crystal's structure and ground state.", "In a crystal of molecules, the gap in r²SCAN+rVV10 was typically 35 to 45% narrower than by G₀W₀ in our tests."], "caution": "The crystal's structure or ground state is in some doubt; see the notes after the results.", "values": {"sites": {"C1": {"Vzz_1e21_V_per_m2": 3.96, "asymmetry": 0.17}, "C2": {"Vzz_1e21_V_per_m2": 0.93, "asymmetry": 0.26}, "H1": {"Vzz_1e21_V_per_m2": 2.63, "asymmetry": 0.0, "isotope": "2H", "quadrupole_coupling_size_MHz": 0.182, "highest_NQR_line_MHz": 0.136}, "H2": {"Vzz_1e21_V_per_m2": 2.72, "asymmetry": 0.02, "isotope": "2H", "quadrupole_coupling_size_MHz": 0.188, "highest_NQR_line_MHz": 0.142}, "H3": {"Vzz_1e21_V_per_m2": 2.62, "asymmetry": 0.07, "isotope": "2H", "quadrupole_coupling_size_MHz": 0.181, "highest_NQR_line_MHz": 0.139}, "H4": {"Vzz_1e21_V_per_m2": 2.76, "asymmetry": 0.01, "isotope": "2H", "quadrupole_coupling_size_MHz": 0.191, "highest_NQR_line_MHz": 0.144}, "H5": {"Vzz_1e21_V_per_m2": 2.78, "asymmetry": 0.02, "isotope": "2H", "quadrupole_coupling_size_MHz": 0.192, "highest_NQR_line_MHz": 0.145}, "N": {"Vzz_1e21_V_per_m2": 1.58, "asymmetry": 0.13, "isotope": "14N", "quadrupole_coupling_size_MHz": 0.782, "highest_NQR_line_MHz": 0.612}, "Br": {"Vzz_1e21_V_per_m2": -6.01, "asymmetry": 0.5, "Vzz_axis": "at 88° to the line to its nearest atom, an H", "isotope": "79Br", "quadrupole_coupling_size_MHz": 44.8, "highest_NQR_line_MHz": 23.3}}}, "structure": {"cell": {"a": 4.459, "b": 6.12, "c": 8.189, "beta": 91.77}, "sites": [["C", "2e", 0.0667, 0.25, 0.2064], ["C", "2e", 0.855, 0.25, 0.0586], ["H", "2e", 0.0369, 0.25, 0.462], ["H", "2e", 0.9814, 0.25, 0.9466], ["H", "4f", 0.2086, 0.1046, 0.2109], ["H", "4f", 0.2394, 0.6121, 0.6347], ["H", "4f", 0.288, 0.6051, 0.9423], ["N", "2e", 0.894, 0.25, 0.3594], ["Br", "2e", 0.4077, 0.25, 0.6656]], "relaxed_in": "r²SCAN+rVV10", "starting_structure": "a calculated one from the Materials Project"}, "ground_state": {"method": "r²SCAN+rVV10", "program": "dft", "energy_above_hull_meV_per_atom": 47, "magnetic_order": "none"}, "notes_on_the_results": {"notes": ["By Löwdin's projections, Br's p orbital along the axis of Vzz holds 1.95 electrons, and the two across it 1.87 each on average. These counts move charge from anions to cations, so they compare only between sites with like neighbours, and to about 0.03 electron. In our tests an imbalance of under 0.2 electron followed the gradient poorly.", "The remaining notes are on the crystal's structure and ground state.", "Learned potentials relaxed some other structures of this formula and put them higher, and DFT didn't calculate them, so one may still be lower."]}, "run_times": {"this_property": ["r²SCAN+rVV10 single point with electric field gradients (24 atoms, 168 k-points): 13 s on 16 vCPUs (Intel Xeon).", "r²SCAN+rVV10 single point (24 atoms, 168 k-points): 11 s on 16 vCPUs (AMD EPYC).", "Together these used 6.4 vCPU-minutes."]}}